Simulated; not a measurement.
{"formula": "LuPt", "space_group": "Pnma", "property": "optical response and colour of a metal", "method": {"name": "r²SCAN", "program": "dft", "known_error": "In our tests on 21 metals, its reflectance near 633 nm missed the measured one by 4 percentage points in the median, but by 19 to 28 in copper, TiN and AuAl₂, and in an earlier test by 38 in VN."}, "notes": ["The spectrum is that of independent particles, without local fields or spin–orbit coupling. The free electrons' damping isn't calculated, but taken as 0.1 eV. The transitions between bands are smeared by 0.1 eV, and their lifetimes, which would smooth peaks and dips, are left out.", "A reflectance is a flat surface's at normal incidence, and the colour is that of its mirror reflection in daylight. They and ε are means over polarisations. The film is free-standing and has that mean ε, and the sunlight is AM1.5G. The sphere is far smaller than the wavelength, and a value for a range is a mean over photon energy. The dip is the lowest clear local minimum from 390 to 750 nm, and its place is only rough.", "The lowest plasmon is taken as the first energy at which ε₁ rises through zero with an ε₂ under 2, or under 5 if that zero is sharp. The strongest peak of energy loss can lie far higher. Over 8 eV ε₁ often grazes zero, so the plasmon can be many eV wide, and another zero could have counted. Its energy hasn't been tested against measurement."], "values": {"unscreened_plasma_energy_of_free_electrons_eV": 4.24, "least_unscreened_plasma_energy_over_polarisations_eV": 3.49, "polarisation_of_plasmon_and_onset": "along b", "lowest_plasmon_eV": 13.75, "interband_onset_eV": null, "reflectance_percent": {"450 nm": 48, "550 nm": 44, "633 nm": 49, "650 nm": 50}, "permittivity_at_633_nm": {"ε1": -0.09, "ε2": 14}, "dip_in_reflectance": {"wavelength_nm": 540, "reflectance_percent": 43}, "interband_ε2": {"0.5 eV": 37, "0.75 eV": 35, "1 eV": 41, "1.25 eV": 35, "1.5 eV": 20, "2 eV": 14, "3 eV": 14, "5 eV": 8.7}, "plasmonic_quality_−ε1/ε2_at_633_nm": 0.01, "colour_CIELAB": {"L*": 73, "a*": 5, "b*": -2, "C*": 5}, "sunlight_absorbed_by_an_opaque_piece_percent": 43, "daylight_through_a_10_nm_film_percent": 32, "width_of_hyperbolic_range_eV": 0.0, "absorption_of_a_small_sphere_in_water_um2_per_um3": {"400 to 700 nm": 17, "700 to 1350 nm": 5.7}, "mean_interband_ε2_from_800_to_2500_nm": 34}, "structure": {"cell": {"a": 6.85, "b": 4.416, "c": 5.474}, "sites": [["Lu", "4c", 0.1814, 0.25, 0.1413], ["Pt", "4c", 0.0434, 0.25, 0.6565]], "relaxed_in": "r²SCAN", "starting_structure": "a calculated one from the Materials Project"}, "ground_state": {"method": "r²SCAN", "program": "dft", "energy_above_hull_meV_per_atom": 0, "magnetic_order": "none"}, "notes_on_the_results": {"notes": ["The free electrons' plasma energy is 4.24 eV (4.2 along a, 4.9 along b and 3.5 along c). The plasmon is given for light polarised along b, where the crystal conducts best. That polarisation's ε₁ first rises through zero at 2.18 eV, but with an ε₂ of 8.7 that is too damped to count as a plasmon. The lowest zero that is sharp, or has little loss, is the plasmon at 13.75 eV.", "Up to 8 eV, the mean ε₂ of the transitions between bands has a local peak of 42 at 1.0 eV. For light polarised along b, the ε₂ of the transitions between bands is already over 1 at 0.3 eV, the lowest energy that is looked at, so no onset is given. A clear window, in which it stays under 1 just above the plasmon, is looked for only where the plasmon lies under 5 eV.", "At 633 nm, by axis, ε is 5.1 + 17i along a, −3.5 + 12i along b and −1.9 + 12i along c. Depending on the polarisation, it reflects 47% along a, 52% along b and 49% along c, a contrast of 5 points.", "The absorption of a small sphere of it in water has no strong, clear peak between 0.5 and 5 eV, but rises to 53 μm² per μm³ by 5 eV. The sphere's plasmon needs ε₁ near −3.5 and a small ε₂.", "From 5.20 eV to 6.80 eV, ε₁ is negative for one polarisation and positive for another, and that is the widest of several such stretches. But to count as hyperbolic it has to be larger in size than ε₂ in both, and no such range is 0.05 eV wide. Within that stretch it comes nearest at 5.68 eV, where ε is 0.70 + 6.4i along a, −1.9 + 6.4i along b and −0.08 + 6.3i along c."]}, "run_times": {"this_property": ["r²SCAN single point with independent-particle optics (8 atoms, 360 k-points, 88 empty bands): 33 min on 4 vCPUs (AMD EPYC)."]}}